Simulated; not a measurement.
{"formula": "NiIn6", "space_group": "P4/mmm", "property": "orbital make-up of the electronic states", "method": {"name": "r²SCAN, with Löwdin's projections of the states", "program": "our DFT code", "known_error": "In our tests on 61 crystals, our DFT code and VASP agreed within 0.05 eV on a centre and 1 point on a share nine times in ten, but another choice of orbitals often changes a share by 10 to 60% of itself, and typically moves a centre by 0.1 eV, or by 0.3 for an early metal's d and 0.7 for a metal's p."}, "notes": ["Our DFT code projects the states on free atoms' orbitals, made orthogonal by Löwdin's method, and our own script averages over energy, so counts and shares are approximate.", "A shell's centre is the mean energy of the middle 80% of its filled states, over all its element's atoms, and its marks are the means around their 10% and 90% points. Its count includes its share of the bonds, so a formally empty shell has one too.", "Energies are from the Fermi level, and states are counted down to −12 eV, or −17 for In 5s and In 5p. A shell may have gaps between its marks, so its centre is a mean and needn't be a level. Weight in a distant band can pull a mark far out, and the centre too.", "Densities of states are of both spins, and are converged to about 5%, except beside narrow peaks and in dips. Those at the Fermi level are averaged over about 0.1 eV, so beside a steep edge they take in its tail.", "The rest of the states lies in shells that aren't named, such as most elements' outer s, or in no orbital, as between the atoms. Most metals' empty p shells aren't projected on, so their neighbours' counts and shares take in part of that weight.", "These states are calculated without spin–orbit coupling, which would split In 5p."], "structure": {"cell": {"a": 4.424, "c": 8.362}, "sites": [["Ni", "1a", 0, 0, 0], ["In", "1b", 0, 0, 0.5], ["In", "1d", 0.5, 0.5, 0.5], ["In", "4i", 0, 0.5, 0.1838]], "relaxed_in": "r²SCAN", "starting_structure": "a calculated one from the Alexandria database"}, "values": {"filled_shells": {"Ni 3d": {"electrons_per_atom": 8.9, "centre_eV": -1.81, "lower_mark_eV": -2.9, "upper_mark_eV": -0.9}, "In 5s": {"electrons_per_atom": 1.2, "centre_eV": -5.0, "lower_mark_eV": -8.6, "upper_mark_eV": -1.1}, "In 5p": {"electrons_per_atom": 1.8, "centre_eV": -3.6, "lower_mark_eV": -7.9, "upper_mark_eV": -0.6}}, "states_at_the_fermi_level_per_eV_per_atom": 0.48, "mean_states_per_eV_per_atom_in_ranges_from_the_fermi_level": {"−1.5 to 0 eV": 0.57, "−0.3 to 0 eV": 0.47, "0 to 0.3 eV": 0.46, "0 to 1.5 eV": 0.43}, "shares_at_the_fermi_level_percent": {"In 5p": 59, "In 5s": 20, "Ni 3d": 17, "the rest": 4}, "states_at_the_fermi_level_per_eV_per_atom_of_its_element": {"Ni 3d": 0.57, "In 5s": 0.12, "In 5p": 0.33}}, "ground_state": {"method": "r²SCAN", "program": "our DFT code", "energy_above_hull_meV_per_atom": 68, "magnetic_order": "none"}, "notes_on_the_results": {"notes": ["Within 1.5 eV of the Fermi level the density of states, per eV and atom and averaged over about 0.1 eV, is highest (1.11) at the lower end of that range. Within 1.5 eV of the Fermi level it is lowest (0.39) at +1.45 eV."]}, "run_times": {"this_property": ["Our DFT code, r²SCAN single point with density of states (7 atoms, 320 k-points, 1,800-point k-mesh for the density of states): 31 s on 4 vCPUs (AMD EPYC)."]}}